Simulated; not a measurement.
{"material": "amorphous Sr₀.₆Ti₀.₄O₁.₄ on GaN", "family": "amorphous insulators on GaN and silicon carbide", "design": {"channel": "GaN", "host": "Sr", "guest": "Ti", "share": 0.4, "nitrogen": 0}, "what": "one cell of amorphous Sr₀.₆Ti₀.₄O₁.₄", "formula": "Sr26Ti17O60", "method": "Quenched from the melt with the learned potential PET-MAD, which also gave the vibrations, and relaxed with its cell in r²SCAN (our DFT code). The gap with vibrations is from one snapshot, so its difference from the gap at rest is noisy. A gap is at Γ. It passes over one filled level for every 20 anions, and up to as many empty ones that are spread over fewer than ten atoms. The optical permittivity is from r²SCAN in VASP.", "check_against_measurements": {"summary": "Barriers for holes were compared with 18 photoemission values from three groups, mostly of simple oxides on GaN. A change of insulator within one group's values was 0.63 eV off, against 1.03 eV for predicting no change, but among the metal oxides alone it was hardly better than predicting no change. Barriers for electrons failed the same check (1.6 eV off, no better than no change), and oxynitrides, the interface's own dipole and the other properties are unchecked.", "properties": {"barrier for holes": {"bar": "missed, with an error in a change of 0.63 eV, where 0.5 was allowed and predicting no change gives 1.03", "least_change_taken_as_resolved": "0.65 eV"}}, "failed": {"barrier for electrons": "an error in a change of 1.63 eV, against a bar of 0.50 and 1.60 for predicting no change"}}, "known_limit": "Against 12 measured cases on GaN and SiC, ten of this method's conduction edges were within about 0.8 eV, as often high as low. MgO's was about 3 eV too low, and that of an oxide of Al and Ti 1.5 eV too high. So a change in the barrier for electrons between insulators was no better than predicting none.", "caveats": ["By our own rule, a cell is partly crystallised if its cations' strongest Bragg peak is over half a perfect crystal's. Glassy ones have 0.15 to 0.4 of it, and some lie between.", "The hybrid's gaps of these glasses can miss those of real films by about 2 eV either way. Silica's is 9.9 eV against a measured 8.9 (Afanas'ev and Stesmans, 2000), and MgO's barriers on GaN are 2.3 eV for holes and 0.1 for electrons, against a measured 1.2 and 2.8 (Supardan and colleagues, 2019)."], "quench_ps": 13.8, "partly_crystallised": false, "density_g_cm3": 3.966, "optical_permittivity_zz": 3.329, "gap_ev": {"r2scan": 3.81, "hse06": 4.813, "dielectric_dependent_pbe0": 6.008, "dielectric_dependent_pbe0_with_vibrations": 5.994}, "cations": {"Sr": {"anions_around": 6.423, "median_bond_angstrom": 2.568}, "Ti": {"anions_around": 4.353, "median_bond_angstrom": 1.826}}, "largest_force_left_ev_angstrom": 0.037, "structure_from_learned_potential": {"lattice_angstrom": [[11.943, 0.0, 0.0], [0.0, 11.943, 0.0], [0.0, 0.0, 11.943]], "sites_fractional": [["O", 0.4713, 0.7436, 0.0171], ["O", 0.3273, 0.5338, 0.0961], ["Ti", 0.0224, 0.633, 0.7752], ["O", 0.0585, 0.7681, 0.7156], ["Sr", 0.8607, 0.2008, 0.7453], ["Ti", 0.4245, 0.7829, 0.7282], ["O", 0.3007, 0.0113, 0.863], ["Sr", 0.3119, 0.3606, 0.2104], ["O", 0.3695, 0.7478, 0.3927], ["O", 0.2495, 0.177, 0.306], ["Sr", 0.3864, 0.0507, 0.1816], ["O", 0.876, 0.1004, 0.915], ["Ti", 0.7868, 0.5722, 0.6096], ["Ti", 0.7978, 0.6404, 0.1413], ["O", 0.0579, 0.4529, 0.7339], ["Sr", 0.3113, 0.7229, 0.1856], ["Sr", 0.9208, 0.911, 0.822], ["Sr", 0.6376, 0.8404, 0.1101], ["O", 0.5116, 0.5496, 0.4871], ["Sr", 0.6843, 0.7444, 0.8315], ["O", 0.7237, 0.3309, 0.7965], ["Ti", 0.163, 0.0608, 0.3377], ["Ti", 0.1927, 0.3847, 0.7429], ["Sr", 0.5315, 0.0402, 0.6859], ["O", 0.6652, 0.6637, 0.2362], ["O", 0.2054, 0.1163, 0.0533], ["O", 0.0706, 0.4382, 0.2306], ["O", 0.1586, 0.0742, 0.4958], ["O", 0.7848, 0.058, 0.1316], ["O", 0.8748, 0.9292, 0.4691], ["Ti", 0.7497, 0.0598, 0.9861], ["O", 0.418, 0.0327, 0.4606], ["O", 0.746, 0.4553, 0.1383], ["Sr", 0.9863, 0.7582, 0.5221], ["O", 0.1167, 0.683, 0.2007], ["O", 0.7359, 0.0848, 0.6285], ["O", 0.1806, 0.2542, 0.6482], ["O", 0.8396, 0.3323, 0.3015], ["O", 0.7498, 0.6654, 0.4985], ["O", 0.7054, 0.5676, 0.7359], ["Ti", 0.0489, 0.5783, 0.2852], ["Sr", 0.5458, 0.536, 0.0963], ["Sr", 0.1936, 0.9117, 0.7056], ["Sr", 0.3589, 0.2091, 0.9377], ["O", 0.3821, 0.8671, 0.6061], ["O", 0.1859, 0.8274, 0.5112], ["O", 0.0669, 0.9335, 0.9592], ["Ti", 0.8926, 0.4141, 0.1821], ["O", 0.9534, 0.2288, 0.5586], ["Sr", 0.9947, 0.428, 0.5223], ["Sr", 0.336, 0.5773, 0.8902], ["O", 0.6232, 0.9189, 0.5074], ["O", 0.5178, 0.8741, 0.8088], ["O", 0.2564, 0.9401, 0.315], ["O", 0.2916, 0.8848, 0.0583], ["O", 0.3013, 0.4717, 0.6874], ["O", 0.7915, 0.8484, 0.6799], ["O", 0.9261, 0.5625, 0.0754], ["Sr", 0.8003, 0.4899, 0.9194], ["Sr", 0.9968, 0.1416, 0.0797], ["O", 0.736, 0.9182, 0.9359], ["O", 0.4719, 0.6441, 0.7256], ["O", 0.2291, 0.3613, 0.8872], ["Sr", 0.2892, 0.594, 0.5146], ["O", 0.0305, 0.0565, 0.7065], ["O", 0.0362, 0.0503, 0.2594], ["Ti", 0.7657, 0.9436, 0.5707], ["O", 0.7095, 0.6492, 0.0144], ["Sr", 0.6341, 0.2503, 0.1775], ["Ti", 0.2061, 0.9863, 0.9801], ["O", 0.5406, 0.4177, 0.919], ["Ti", 0.3125, 0.8732, 0.4517], ["O", 0.4378, 0.2334, 0.1216], ["O", 0.63, 0.1279, 0.351], ["O", 0.3149, 0.7821, 0.8297], ["Ti", 0.4209, 0.8716, 0.9532], ["Ti", 0.603, 0.2869, 0.8721], ["O", 0.4999, 0.9741, 0.0225], ["O", 0.0952, 0.5867, 0.4311], ["Sr", 0.8713, 0.9424, 0.2706], ["O", 0.8934, 0.5709, 0.2863], ["Sr", 0.1095, 0.4634, 0.0261], ["O", 0.9366, 0.5956, 0.6321], ["O", 0.7858, 0.434, 0.5419], ["O", 0.9057, 0.675, 0.8574], ["O", 0.5025, 0.2197, 0.7791], ["O", 0.5377, 0.9131, 0.2816], ["Sr", 0.5382, 0.4545, 0.684], ["Sr", 0.7189, 0.5048, 0.3564], ["Ti", 0.4795, 0.4197, 0.4187], ["Sr", 0.7467, 0.2407, 0.4763], ["O", 0.5265, 0.3107, 0.5134], ["Sr", 0.3291, 0.2185, 0.4975], ["Ti", 0.0738, 0.1497, 0.5995], ["O", 0.3278, 0.4102, 0.4128], ["O", 0.5368, 0.4148, 0.2778], ["O", 0.6507, 0.1831, 0.9766], ["Ti", 0.555, 0.007, 0.3962], ["Sr", 0.5782, 0.7338, 0.4144], ["O", 0.1259, 0.613, 0.8901], ["Sr", 0.0235, 0.741, 0.0306], ["O", 0.853, 0.7821, 0.1482], ["O", 0.9428, 0.3332, 0.0634]]}, "structure_after_r2scan": {"lattice_angstrom": [[11.892, 0.107, -0.373], [0.107, 12.079, -0.377], [-0.373, -0.377, 11.834]], "sites_fractional": [["O", 0.4442, 0.7553, 0.009], ["O", 0.3313, 0.5353, 0.0838], ["Ti", 0.0094, 0.6839, 0.7864], ["O", 0.0387, 0.8036, 0.7125], ["Sr", 0.9231, 0.2475, 0.8116], ["Ti", 0.4145, 0.7923, 0.7184], ["O", 0.277, 0.0051, 0.8774], ["Sr", 0.2923, 0.3528, 0.1904], ["O", 0.3739, 0.7292, 0.3851], ["O", 0.2295, 0.1633, 0.339], ["Sr", 0.3693, 0.0471, 0.2064], ["O", 0.8645, 0.1164, 0.9355], ["Ti", 0.801, 0.5672, 0.6061], ["Ti", 0.7894, 0.6474, 0.1352], ["O", 0.0694, 0.3972, 0.7697], ["Sr", 0.3099, 0.7203, 0.1748], ["Sr", 0.9053, 0.941, 0.8195], ["Sr", 0.6262, 0.8528, 0.096], ["O", 0.5142, 0.5518, 0.4843], ["Sr", 0.6804, 0.7525, 0.8226], ["O", 0.729, 0.3105, 0.7686], ["Ti", 0.1493, 0.046, 0.3602], ["Ti", 0.2149, 0.3592, 0.7543], ["Sr", 0.5362, 0.0294, 0.6738], ["O", 0.6669, 0.6486, 0.2331], ["O", 0.1941, 0.1306, 0.0732], ["O", 0.0807, 0.4311, 0.187], ["O", 0.131, 0.0369, 0.5159], ["O", 0.7565, 0.0654, 0.1321], ["O", 0.8809, 0.9097, 0.4787], ["Ti", 0.7341, 0.073, 0.9824], ["O", 0.4632, 0.0749, 0.4669], ["O", 0.748, 0.4627, 0.1101], ["Sr", 0.9827, 0.7378, 0.5088], ["O", 0.1206, 0.6742, 0.2164], ["O", 0.7472, 0.0588, 0.6538], ["O", 0.1963, 0.2409, 0.6394], ["O", 0.8686, 0.3145, 0.2275], ["O", 0.7719, 0.6488, 0.4877], ["O", 0.7094, 0.5694, 0.7217], ["Ti", 0.0595, 0.5585, 0.2765], ["Sr", 0.5467, 0.5254, 0.0922], ["Sr", 0.1848, 0.9238, 0.6965], ["Sr", 0.3907, 0.1763, 0.9521], ["O", 0.3798, 0.8839, 0.5949], ["O", 0.1906, 0.7757, 0.5146], ["O", 0.0406, 0.9506, 0.9828], ["Ti", 0.8977, 0.421, 0.1345], ["O", 0.9527, 0.2286, 0.5803], ["Sr", 0.0211, 0.4164, 0.5574], ["Sr", 0.3311, 0.5988, 0.8821], ["O", 0.6248, 0.9047, 0.5032], ["O", 0.5023, 0.8818, 0.8103], ["O", 0.2497, 0.9276, 0.3332], ["O", 0.2695, 0.8934, 0.0645], ["O", 0.292, 0.4646, 0.6869], ["O", 0.7847, 0.8266, 0.6753], ["O", 0.9177, 0.5775, 0.054], ["Sr", 0.7798, 0.4964, 0.9045], ["Sr", 0.9812, 0.1642, 0.1156], ["O", 0.719, 0.9345, 0.9237], ["O", 0.4688, 0.6555, 0.7172], ["O", 0.2665, 0.3429, 0.8962], ["Sr", 0.2922, 0.5792, 0.5052], ["O", 0.0457, 0.0819, 0.7395], ["O", 0.0237, 0.0412, 0.2709], ["Ti", 0.7695, 0.9266, 0.5748], ["O", 0.6935, 0.6608, 0.0065], ["Sr", 0.637, 0.2312, 0.1922], ["Ti", 0.1807, 0.0003, 0.9943], ["O", 0.5637, 0.4231, 0.8928], ["Ti", 0.3003, 0.8409, 0.453], ["O", 0.4364, 0.2189, 0.1503], ["O", 0.6889, 0.1042, 0.3764], ["O", 0.301, 0.7883, 0.8084], ["Ti", 0.3892, 0.8833, 0.951], ["Ti", 0.6065, 0.2841, 0.8459], ["O", 0.4738, 0.9862, 0.0244], ["O", 0.0964, 0.5483, 0.4286], ["Sr", 0.8432, 0.9685, 0.2908], ["O", 0.9055, 0.5643, 0.2647], ["Sr", 0.1071, 0.4724, 0.9872], ["O", 0.9526, 0.5914, 0.6565], ["O", 0.8126, 0.4299, 0.5364], ["O", 0.8992, 0.7327, 0.8697], ["O", 0.496, 0.2181, 0.755], ["O", 0.5386, 0.9239, 0.2731], ["Sr", 0.5347, 0.469, 0.6785], ["Sr", 0.7521, 0.4851, 0.3408], ["Ti", 0.4961, 0.4212, 0.406], ["Sr", 0.7382, 0.2357, 0.5528], ["O", 0.5444, 0.3249, 0.5105], ["Sr", 0.3498, 0.2353, 0.505], ["Ti", 0.073, 0.1458, 0.6142], ["O", 0.3436, 0.4045, 0.3912], ["O", 0.567, 0.4133, 0.2744], ["O", 0.6247, 0.1913, 0.9664], ["Ti", 0.5782, 0.0091, 0.3986], ["Sr", 0.5876, 0.72, 0.4067], ["O", 0.1204, 0.6423, 0.8897], ["Sr", 0.0095, 0.7639, 0.0581], ["O", 0.8345, 0.7911, 0.1634], ["O", 0.9376, 0.3492, 0.9998]]}, "run_times": ["r²SCAN and HSE06 on the channel's crystal in our DFT code (4 atoms): 11 s on 16 vCPUs (Intel Xeon).", "melt, quench and vibrations of the glass with PET-MAD, 6 runs (103 atoms): 1,849 to 2,406 s each on 4 vCPUs (AMD EPYC).", "r²SCAN relaxation of the glass in our DFT code, 6 runs (103 atoms): 170 to 1,278 s each on 16 vCPUs (AMD EPYC, Intel Xeon).", "levels of the glass in our DFT code, once with HSE06 and twice with dielectric-dependent PBE0, 6 runs (103 atoms): 339 to 687 s each on 16 vCPUs (AMD EPYC, Intel Xeon).", "melt and quench of the insulator on the channel with PET-MAD, 10 runs (285 atoms): 785 to 4,150 s each on 16 vCPUs (AMD EPYC, Intel Xeon).", "r²SCAN relaxation of the stack in our DFT code, 10 runs (375 atoms): 524 to 1,068 s each on 16 vCPUs (AMD EPYC, Intel Xeon)."]}